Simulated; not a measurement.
{"formula": "EuS", "space_group": "Fm-3m", "property": "the optical frequencies, with the atoms that move in each", "method": {"name": "lattice dynamics at Γ, starting from the crystal as relaxed in BEEF-vdW", "program": "VASP 6.6.1", "run_in": "BEEF-vdW", "as_run": ["VASP calculated the vibrations at Γ from displacements in BEEF-vdW, for the relaxed crystal, in its magnetic order."], "in_general": "The harmonic frequencies at the zone centre of the primitive cell are calculated in the ground state's own method and magnetic order, for a metal or an insulator. They leave out the longitudinal shift, anharmonicity and the rest of the zone, so they can't show that a crystal is stable. Against 15 or more crystals' measurements, r²SCAN's and HSE06's highest frequency was typically 2 or 3% off, more if soft. Our DFT code gives the force constants, or VASP the forces on displaced atoms, from which our own scripts take them. The scripts impose the crystal's symmetry and the acoustic sum rule, and find the modes.", "caveats": ["The ground state's runs didn't search the filling of the open d or f shell, so a state of lower energy, perhaps with a gap, may have been missed."]}, "notes": ["VASP calculated the vibrations at Γ from displacements in BEEF-vdW, for the relaxed crystal, in its magnetic order."], "structure": {"cell": {"a": 5.947}, "sites": [["Eu", "4a", 0, 0, 0], ["S", "4b", 0.5, 0.5, 0.5]], "relaxed_in": "BEEF-vdW", "starting_structure": "a measured one from the Crystallography Open Database"}, "values": {"lowest_optical_vibration_at_Γ_in_cm⁻¹": 177, "highest_vibration_at_Γ_without_the_longitudinal_shift_in_cm⁻¹": 177}, "notes_on_the_results": {"notes": ["Optical vibrations at Γ in cm⁻¹: 177 (×3). Its kinetic energy is 83% S and 17% Eu.", "Each element's frequency in cm⁻¹, if one of its atoms moved in every primitive cell, all in step, with the other atoms held, as a root mean square over sites and directions: Eu 74 and S 161. The root mean square of all the frequencies at Γ, with the three acoustic ones as zero, is 125 cm⁻¹."]}, "run_times": {"this_calculation": ["VASP, BEEF-vdW forces in one displaced cell for Γ phonons, 2 runs (2 atoms, 16×16×16 k-mesh, spin-polarised): 3.5 to 4.8 min each on 16 vCPUs (AMD EPYC)."]}}